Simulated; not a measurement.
{"formula": "LaMgGa", "space_group": "P-62m", "property": "Seebeck coefficient against doping and temperature", "of": {"carriers": "holes"}, "method": {"name": "Boltzmann equation at a constant relaxation time, on r²SCAN's bands with spin–orbit coupling", "program": "The DFT code and BoltzTraP2 26.3.1", "known_error": "In our tests on six undoped semimetals at 300 K, it had the wrong sign in four, and missed the measured coefficients by 9 to 177 μV/K. In later tests with the DFT code on ScAs and WSi₂, whose bands overlap by over 1 eV, it had the right signs, and missed their small coefficients by up to 7 μV/K. Our only test on a doped crystal whose bands overlap by over 0.1 eV in r²SCAN was Cu₃SbSe₄, which is really a semiconductor, and there it missed measured coefficients by up to 340 μV/K."}, "notes": ["BoltzTraP2 interpolated the bands from 468 k-points that symmetry leaves distinct, and misses further points near the edges by about 2 meV.", "Each mass is that of one parabolic band with as many holes and the same conductivity or Seebeck coefficient. Those are of the holes alone, and count the undoped crystal's own among them.", "The values without an axis are for grains of all orientations side by side.", "While one sign of carrier conducts, the coefficient depends on how the relaxation time changes with energy, and not on its length. The second set of values has scattering in proportion to the density of states, which in doped crystals missed measurements by more, nearly always falling short, and sometimes had the wrong sign. Among undoped semimetals it had the measured sign in CoSi, NbP, NbAs, TaAs and ScAs, but on r²SCAN's bands not in Fe₂VAl.", "Doping only moves the Fermi level in the static crystal's bands, which is crude at 10²¹ per cm³. Phonon drag and polarons are left out, and whether the crystal can be so doped or so heated isn't calculated."], "caution": "Some of these results are doubtful; see the notes after them.", "values": {"net_doping_per_cm3": [1e+18, 1e+19, 1e+20, 1e+21], "seebeck_coefficient_microvolt_per_K": {"300 K": [-25, -24, -12, 44], "600 K": [-19, -18, -5, 64], "900 K": [-9, -9, -1, 54]}, "seebeck_coefficient_with_scattering_by_density_of_states_microvolt_per_K": {"300 K": [18, 17, 13, -13], "600 K": [16, 16, 14, -12], "900 K": [12, 12, 10, -8]}, "seebeck_coefficient_by_axis_microvolt_per_K": {"a": {"300 K": [0, 1, 10, 35], "600 K": [-5, -4, 8, 53], "900 K": [-13, -13, -5, 44]}, "c": {"300 K": [-48, -47, -36, 54], "600 K": [-32, -31, -18, 75], "900 K": [-5, -5, 3, 64]}}, "conductivity_over_relaxation_time_1e18_per_ohm_m_s": {"300 K": [23, 23, 22, 43], "600 K": [28, 28, 28, 41], "900 K": [36, 36, 36, 42]}, "conductivity_over_relaxation_time_by_axis_1e18_per_ohm_m_s": {"a": {"300 K": [16, 16, 17, 33], "600 K": [21, 21, 21, 31], "900 K": [26, 26, 26, 31]}, "c": {"300 K": [36, 35, 32, 64], "600 K": [43, 43, 42, 61], "900 K": [55, 55, 54, 65]}}, "undoped_seebeck_coefficient_microvolt_per_K": {"300 K": -25, "600 K": -19, "900 K": -9}, "undoped_seebeck_coefficient_with_scattering_by_density_of_states_microvolt_per_K": {"300 K": 18, "600 K": 16, "900 K": 12}, "undoped_seebeck_coefficient_by_axis_microvolt_per_K": {"a": {"300 K": 0, "600 K": -5, "900 K": -13}, "c": {"300 K": -48, "600 K": -32, "900 K": -5}}, "undoped_conductivity_over_relaxation_time_1e18_per_ohm_m_s": {"300 K": 23, "600 K": 28, "900 K": 36}, "undoped_conductivity_over_relaxation_time_by_axis_1e18_per_ohm_m_s": {"a": {"300 K": 16, "600 K": 21, "900 K": 26}, "c": {"300 K": 36, "600 K": 44, "900 K": 55}}, "undoped_carriers_of_each_sign_per_cm3": {"300 K": 1.7e+20, "600 K": 2.7e+20, "900 K": 4.7e+20}, "fermi_level_below_the_valence_band_top_eV": {"300 K": [0.24, 0.24, 0.26, 0.42], "600 K": [0.26, 0.26, 0.27, 0.4], "900 K": [0.26, 0.27, 0.28, 0.37]}, "conductivity_mass_in_electron_masses": {"300 K": [0.51, 0.51, 0.51, 0.65], "600 K": [0.56, 0.57, 0.58, 0.74], "900 K": [0.72, 0.72, 0.73, 0.89]}, "seebeck_mass_in_electron_masses": {"300 K": [0.73, 0.74, 0.85, 1.5], "600 K": [1.0, 1.0, 1.1, 1.5], "900 K": [1.2, 1.2, 1.3, 1.4]}, "highest_power_factor_over_relaxation_time_1e10_W_per_m_K2_s": {"300 K": 8.4, "600 K": 17, "900 K": 13}, "doping_at_that_power_factor_per_cm3": {"300 K": 1e+21, "600 K": 1e+21, "900 K": 1e+21}, "seebeck_coefficient_at_that_power_factor_microvolt_per_K": {"300 K": 45, "600 K": 64, "900 K": 54}, "overlap_of_these_bands_eV": 0.35}, "structure": {"cell": {"a": 7.582, "c": 4.63}, "sites": [["La", "3f", 0.4234, 0, 0], ["Mg", "3g", 0.7589, 0, 0.5], ["Ga", "1a", 0, 0, 0], ["Ga", "2d", "1/3", "2/3", 0.5]], "relaxed_in": "r²SCAN", "starting_structure": "a measured one from the Crystallography Open Database"}, "ground_state": {"method": "r²SCAN", "program": "dft", "energy_above_hull_meV_per_atom": 0, "magnetic_order": "none"}, "notes_on_the_results": {"notes": ["The undoped crystal's own electrons and holes change the coefficient by 10 μV/K or more up to 10²⁰ per cm³ at 300 K, up to 10²¹ at 600 K and up to 10²¹ at 900 K, and the second set's often at heavier doping and lower temperature too. Those values, of which some even have their sign reversed, hang on the overlap, and on giving electrons and holes the same relaxation time. r²SCAN can close a real gap. HSE06 gives these bands no gap.", "The bands have an overlap of 0.35 eV, against an overlap of 0.37 eV without spin–orbit coupling. A narrow gap or an overlap can change much with the method, and these results with it. r²SCAN puts empty f bands too low and filled ones too high, so these results would be unreliable if the narrow f bands of La lay near a band edge, which this calculation doesn't tell.", "Within 0.3 eV of their top, the valence bands have maxima at A (one valley), at Γ (one valley, shared by 2 bands, 0.22 eV lower) and at a point near k = (0.3, 0, 0) (6 valleys, with one spin, 0.28 eV lower). Here k is in the reciprocal axes of the conventional cell. Valleys with a barrier of under 15 meV between them count as one. Where the coupling parts the spins, a valley that is named for a point may lie beside it.", "If the real crystal has a gap, even HSE06 may leave it too narrow or closed, since the structure was relaxed without one, which can move the bonds that set it.", "The undoped values hang on the overlap, and the coefficient above all on the assumption that electrons and holes have the same relaxation time. At 300, 600 and 900 K the two sets disagree even in its sign, so the bands alone don't settle it.", "The highest power factor is sought among the dopings of 10¹⁷ to 10²¹ per cm³ that give the coefficient the carriers' own sign, and leave the Fermi level within 0.5 eV of the overlap. At 600 and 900 K it is still rising at one of those limits. At 300, 600 and 900 K its coefficient is under 100 μV/K in size, so the carriers' own conduction of heat would leave a poor thermoelectric."]}, "run_times": {"this_property": ["r²SCAN+SOC single point with band energies, 4 runs (9 atoms, 324 k-points): from 33 s (bands at 25 k-points) to 3.5 min (bands at 246 k-points) on 16 vCPUs (AMD EPYC), summing to 6.3 min.", "BoltzTraP2, band interpolation and Boltzmann transport (9 atoms, 26 bands, 468 irreducible k-points): 27 s on 4 vCPUs (AMD EPYC).", "BoltzTraP2, band interpolation and search for valleys (9 atoms, 26 bands, 468 irreducible k-points): 18 s on 4 vCPUs (AMD EPYC).", "Together these used 1.7 vCPU-hours."]}}